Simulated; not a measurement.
{"formula": "V3Ge", "space_group": "P4/mmm", "property": "magnetic ground state among collinear orders", "method": {"name": "r²SCAN", "program": "dft", "known_error": "On metals of V to Ni other than oxides and halides in our tests, it told rightly whether a magnet has a net moment or is an antiferromagnet in 82 of 96, made strong magnets' net moments 14% too large on average, and gave moments to 13 of 22 that have no magnetic order. Its competing phases and elements may have used any of our builds. Put on one zero, their energies agreed within 0.13 meV per atom in nine of ten, but about one magnetic run in fifty ended in another state."}, "notes": ["The moments are spins alone, and a site's is that within a sphere whose radius is about 0.4 of its atom's shortest bond.", "A label such as V2 counts that element's sites, in the structure's order.", "Plain r²SCAN's moments in the antiferromagnetic metals that we tested were about right where the measured ones are large, but 1 to 2 μB too high where those are about 2 μB or less. Plain r²SCAN also gives moments, small or large, to many metals that have no magnetic order."], "caution": "Some of these results are doubtful; see the notes after them.", "structure": {"cell": {"a": 4.032, "c": 3.304}, "sites": [["V", "1a", 0, 0, 0], ["V", "2e", 0, 0.5, 0.5], ["Ge", "1c", 0.5, 0.5, 0]], "relaxed_in": "r²SCAN", "starting_structure": "a calculated one from the Alexandria database"}, "values": {"magnetic_order": "antiferromagnetic", "kind_of_order_is_decided_in_this_method": true, "net_moment_μB_per_formula_unit": 0.0, "site_moments_μB": {"V2": [0.81, -0.81]}, "list_of_orders": [{"order": "the ground state's order (spins opposed in all of the V2–V2 pairs at 2.83 Å and all at 3.35 Å)", "energy_meV_per_magnetic_atom": -1.2}, {"order": "spins opposed in all of the V1–V2 pairs at 2.61 Å, none of the V2–V2 pairs at 2.83 Å and none at 3.35 Å", "energy_meV_per_magnetic_atom": 0}, {"order": "spins opposed in all of the V2–V2 pairs at 2.83 Å and none at 3.35 Å (0.3 μB on only 2/3 of the V)", "energy_meV_per_magnetic_atom": 10.4}]}, "ground_state": {"method": "r²SCAN", "program": "dft", "energy_above_hull_meV_per_atom": 80}, "notes_on_the_results": {"notes": ["By their coarse meshes of k-points, the list's energies can be several meV off.", "The crystal lies 80 meV per atom above another structure of this formula, a measured one (COD 1538974) in space group Pm-3n.", "Spins are opposed in all of the V2–V2 pairs at 2.85 Å and in all at 3.30 Å.", "This is the lowest state found from nine collinear starts. The list's distances and energies, per magnetic atom, are from rougher runs with fewer k-points, on the structure relaxed from parallel spins. With the two compared states relaxed and with the full k-points, this state lies 5.0 meV per magnetic atom below the state that parallel spins led to. Some spins of a parallel start turned over by themselves, so there is no relaxed parallel state to compare with. The list leaves out the state without moments, which lies at +12.6. The atoms that count as magnetic here are 2/3 of the V."]}}